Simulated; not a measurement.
{"formula": "ScHf5Ru4", "space_group": "P4/mmm", "property": "Bader charges", "method": {"name": "r²SCAN, with Bader's analysis of the density", "program": "our DFT code", "known_error": "In our tests on over 100 crystals, our DFT code's and VASP's mean charges of an element differed by 0.01 e in the median, and by about 0.3 e at most, in perchlorates, where our DFT code's match a calculation with all the electrons."}, "notes": ["Sites are numbered by element in the order of the structure's list, and are given only where an element's atoms differ by 0.05 e or more.", "A Bader charge is not an oxidation state: in a salt it's usually smaller, and in an alloy it also counts how the atoms share the space.", "Our own script averages the atoms' charges, and gives any maximum of the density on a bond between two like atoms of a non-metal or metalloid to those atoms.", "Electrons between the atoms, as in an electride, count as an atom's unless the density has a maximum there.", "The values leave out spin–orbit coupling.", "The remaining notes are on the crystal's structure and ground state.", "r²SCAN can give a metal moments that are too large, or that the real one lacks, and can choose the wrong order."], "values": {"mean_charges_e": {"Sc": 1.05, "Hf": 1.12, "Ru": -1.66}, "charges_of_unlike_sites_e": {"Hf1": 1.58, "Hf2": 0.43, "Hf3": 1.57, "Ru1": -1.72, "Ru2": -1.59}, "mean_basin_volumes_Å3": {"Sc": 14.2, "Hf": 16.2, "Ru": 21.5}}, "structure": {"cell": {"a": 3.236, "c": 17.29}, "sites": [["Sc", "1a", 0, 0, 0], ["Hf", "1d", 0.5, 0.5, 0.5], ["Hf", "2h", 0.5, 0.5, 0.1275], ["Hf", "2h", 0.5, 0.5, 0.3135], ["Ru", "2g", 0, 0, 0.2192], ["Ru", "2g", 0, 0, 0.4065]], "relaxed_in": "r²SCAN", "starting_structure": "a calculated one from the Alexandria database"}, "ground_state": {"method": "r²SCAN", "program": "our DFT code", "energy_above_hull_meV_per_atom": 54, "magnetic_order": "antiferromagnetic"}, "run_times": {"this_property": ["Our DFT code, r²SCAN single point with Bader charges (10 atoms, 484 k-points, spin-polarised): 1.9 min on 16 vCPUs (Intel Xeon)."]}}